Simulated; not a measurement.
{"formula": "Mn4Co11Ga5", "space_group": "R-3m", "property": "vacancy", "of": {"defect": "Mn vacancy", "site": ["Mn", "6c", 0, 0, 0.2011], "ends_as": "Co on Mn's site beside a vacancy of Co", "charge": 0}, "method": {"name": "r²SCAN supercell, relaxed in a fixed cell", "program": "dft", "known_error": "In 25 pure metals the vacancy's energy was 0.3 eV from the measured one on average and up to 1.1 eV off; no alloy or metallic compound was checked, and of magnetic compounds only two oxides, whose O vacancies were 0.3 and 0.9 eV too high."}, "notes": ["It is in an antiferromagnetic supercell of 160 atoms that repeats every 8.1 Å.", "In the compound the chemical potential of Mn is at most its element's, and wherever it is lower, the vacancy costs less by as much.", "An element's sites are numbered in the order in which the structure lists them.", "The remaining notes are on the crystal's structure and ground state.", "r²SCAN can give a metal moments that are too large, or that the real one lacks, and can choose the wrong order."], "caution": "The crystal's structure or ground state is in some doubt; see the notes after the results.", "structure": {"cell": {"a": 4.027, "c": 49.417}, "sites": [["Mn", "6c", 0, 0, 0.2011], ["Mn", "6c", 0, 0, 0.3999], ["Co", "3a", 0, 0, 0], ["Co", "6c", 0, 0, 0.0488], ["Co", "6c", 0, 0, 0.1508], ["Co", "6c", 0, 0, 0.25], ["Co", "6c", 0, 0, 0.3488], ["Co", "6c", 0, 0, 0.4502], ["Ga", "3b", 0, 0, 0.5], ["Ga", "6c", 0, 0, 0.0996], ["Ga", "6c", 0, 0, 0.299]], "relaxed_in": "r²SCAN", "starting_structure": "a guess, made by putting other elements into another crystal's structure, and relaxing or resizing it with learned potentials"}, "values": {"formation_energy_with_its_atom_put_in_its_element_eV": 1.45, "the_same_with_no_atom_moved_eV": 2.89, "element_as": "antiferromagnetic δ-Mn (space group Im-3m, lower in r²SCAN than its usual form)", "change_of_net_moment_muB": 0.0}, "ground_state": {"method": "r²SCAN", "program": "dft", "energy_above_hull_meV_per_atom": 0, "magnetic_order": "antiferromagnetic", "kind_of_order_is_decided_in_this_method": false}, "notes_on_the_results": {"notes": ["Of the sites that DFT relaxed, the cheapest is Mn1.", "Relaxing moves the nearest atoms: 8 Co by 0.02 to 2.36 Å inwards; 6 Ga by 0.01 Å outwards on average. One Co atom moves into the empty site and leaves its own, so the defect is an antisite beside a vacancy of Co. The distances that shorten by 0.4 Å or more, to under 3.6 Å, are 3 Co–Co from 2.86 to 2.38 Å, 3 Co–Co from 4.06 to 2.47 Å, 1 Co–Co from 4.90 to 2.52 Å and 3 Co–Ga from 4.73 to 2.94 Å.", "A learned potential (PET-OMat) gave DFT its first guesses. It also pushed the atoms around this vacancy to look for other minima, and the lowest that it reached in that way led DFT to the form that counts. Such a search can miss a still lower one. Also relaxed: Mn2 from a pushed guess, 0.05 eV higher (its largest move is Co's 2.43 Å and its shortest new contact is Co–Co at 2.41 Å); Mn1 from its first guess, 0.94 eV higher (its largest move is Co's 0.21 Å); Mn2 from its first guess, 1.24 eV higher (its largest move is Co's 0.21 Å). Part of that comparison is only on the relaxation's coarser k-points.", "The remaining notes are on the crystal's structure and ground state.", "The magnetic order is undecided, since the lowest states are too close to rank with confidence."]}, "run_times": {"this_property": ["Choice of a supercell: 2 s on 16 vCPUs (AMD EPYC).", "The learned potential PET-OMat, relaxations of a supercell with a vacancy (159 atoms, 2 defect positions): 62 s on 16 vCPUs (AMD EPYC).", "r²SCAN relaxation in a fixed cell, 5 runs (16 k-points, spin-polarised): from 5.2 min (159 atoms, 7 steps) to 11 min (159 atoms, 5 steps) on 16 vCPUs, summing to 38 min.", "r²SCAN single point, 5 runs (spin-polarised): from 26 s (40 atoms, 64 k-points) to 18 min (159 atoms, 100 k-points) on 16 vCPUs, summing to 37 min.", "r²SCAN single point (159 atoms, 100 k-points, spin-polarised): 24 min on 32 vCPUs (Intel Xeon).", "Together these used 33 vCPU-hours.", "Its runs, timed or not, include those on the perfect crystal, but not any shared ones behind its element's energy."]}}